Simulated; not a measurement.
{"formula": "Ca2YSe3", "space_group": "P-3m1", "property": "plasma frequency and Fermi velocity", "method": {"name": "r²SCAN+rVV10", "program": "The DFT code and BoltzTraP2 26.3.1", "known_error": "In our tests on 28 metals, its plasma frequencies missed the measured ones by 13% in the median and were mostly too high, most of all in the magnets Fe and FeSn, at 1.7 and 2.6 times the measured."}, "notes": ["BoltzTraP2 interpolated the bands from 1103 irreducible k-points. The sums over the Fermi surface are at 300 K, without spin–orbit coupling. The plasma frequency is Drude's, unscreened. All electrons are taken to have one mean free path λ, which isn't calculated. Correlations that make electrons heavier are left out."], "values": {"plasma_frequency_eV": 3.28, "rms_fermi_velocity_1e5_m_per_s": 6.58, "resistivity_times_mean_free_path_1e-16_ohm_m2": 30.5, "lowest_plasma_frequency_eV": 1.6, "highest_plasma_frequency_eV": 3.86, "resistivity_times_mean_free_path_along_best_axis_1e-16_ohm_m2": 22.2, "resistivity_times_mean_free_path_along_worst_axis_1e-16_ohm_m2": 125}, "structure": {"cell": {"a": 4.108, "c": 10.186}, "sites": [["Ca", "2d", "1/3", "2/3", 0.3328], ["Y", "1a", 0, 0, 0], ["Se", "1b", 0, 0, 0.5], ["Se", "2d", "1/3", "2/3", 0.8367]], "relaxed_in": "r²SCAN+rVV10", "starting_structure": "a calculated one from the Open Quantum Materials Database"}, "ground_state": {"method": "r²SCAN+rVV10", "program": "dft", "energy_above_hull_meV_per_atom": 10, "magnetic_order": "none"}, "notes_on_the_results": {"notes": ["The plasma frequency is 3.86 eV in the ab plane and 1.60 along c, with a root mean square of 3.28. On their own k-mesh, these sums have 0.24 states per eV and atom at the Fermi level.", "The resistivity times λ is 22.2 × 10⁻¹⁶ Ω m² in the ab plane and 125 along c, with a harmonic mean of 30.5."]}, "run_times": {"this_property": ["r²SCAN+rVV10 single point with band energies (6 atoms, 400 k-points, bands at 68 k-points): 17 s on 4 vCPUs (AMD EPYC).", "r²SCAN+rVV10 single point with band energies, 6 runs (6 atoms, 400 k-points): from 10 s (bands at 168 k-points) to 15 s (bands at 1,103 k-points) on 16 vCPUs (AMD EPYC), summing to 70 s.", "BoltzTraP2, band interpolation and Boltzmann transport, 4 runs (6 atoms, 2 bands): from 3 s (68 irreducible k-points) to 7 s (1,103 irreducible k-points) on 4 vCPUs (AMD EPYC), summing to 18 s.", "Together these used 21 vCPU-minutes."]}}